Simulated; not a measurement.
{"formula": "Ca2GeN2", "space_group": "Cmce", "property": "electric field gradients and quadrupole couplings", "method": {"name": "r²SCAN", "program": "dft", "known_error": "In our tests on 74 crystals, 83 quadrupole couplings of various elements lay typically 10% from the measured ones, and within 25% four times in five, though small ones can be far off."}, "notes": ["The gradients are for atoms at rest. Vzz is the tensor's principal value of largest size. A coupling is the size of eQVzz/h, for the isotope's tabulated quadrupole moment Q (Stone, IAEA, INDC(NDS)-0833, 2021). A site's number counts its element's sites in the structure's order."], "caution": "Some of these results are doubtful; see the notes after them.", "values": {"sites": {"Ca1": {"Vzz_1e21_V_per_m2": 2.85, "asymmetry": 0.01, "isotope": "43Ca", "quadrupole_coupling_size_MHz": 2.81, "highest_NQR_line_MHz": 0.602}, "Ca2": {"Vzz_1e21_V_per_m2": 1.81, "asymmetry": 0.78, "isotope": "43Ca", "quadrupole_coupling_size_MHz": 1.78, "highest_NQR_line_MHz": 0.357}, "Ge": {"Vzz_1e21_V_per_m2": 18.0, "asymmetry": 0.33, "isotope": "73Ge", "quadrupole_coupling_size_MHz": 85.3, "highest_NQR_line_MHz": 14.1}, "N1": {"Vzz_1e21_V_per_m2": 4.22, "asymmetry": 0.69, "Vzz_axis": "towards a neighbouring Ge", "isotope": "14N", "quadrupole_coupling_size_MHz": 2.09, "highest_NQR_line_MHz": 1.93}, "N2": {"Vzz_1e21_V_per_m2": 4.56, "asymmetry": 0.55, "Vzz_axis": "towards a neighbouring Ge", "isotope": "14N", "quadrupole_coupling_size_MHz": 2.26, "highest_NQR_line_MHz": 2.0}}}, "structure": {"cell": {"a": 5.025, "b": 10.839, "c": 11.519}, "sites": [["Ca", "8f", 0, 0.045, 0.1409], ["Ca", "8f", 0, 0.1424, 0.5536], ["Ge", "8f", 0, 0.2397, 0.3154], ["N", "8f", 0, 0.0721, 0.3573], ["N", "8f", 0, 0.157, 0.9429]], "relaxed_in": "r²SCAN", "starting_structure": "a guess, made by putting other elements into another crystal's structure, and relaxing or resizing it with learned potentials"}, "ground_state": {"method": "r²SCAN", "program": "dft", "energy_above_hull_meV_per_atom": 6, "magnetic_order": "none"}, "notes_on_the_results": {"notes": ["By Löwdin's projections, N1's p orbital along the axis of Vzz holds 1.30 electrons, and the two across it 1.51 each on average; N2's p orbital along the axis of Vzz holds 1.30 electrons, and the two across it 1.51 each on average. These counts move charge from anions to cations, so they compare only between sites with like neighbours, and to about 0.03 electron. In our tests such counts followed large changes of a gradient, but not always those of about 10%.", "At Ca1, Ca2 and Ge, a coarser mesh of k-points may change the gradient by up to a quarter, or by 0.04 × 10²¹ V/m² where it is small.", "The remaining notes are on the crystal's structure and ground state.", "The crystal lies 6 meV per atom above another structure of this formula, one from the Materials Project in space group P4_2/mbc.", "The ground state's bands, in r²SCAN, touch or overlap only slightly, and that functional can close a real gap."]}, "run_times": {"this_property": ["r²SCAN single point with electric field gradients, 2 runs (20 atoms): 13 s (320 k-points) and 25 s (640 k-points) on 16 vCPUs (AMD EPYC).", "r²SCAN single point (20 atoms, 320 k-points): 19 s on 16 vCPUs (AMD EPYC).", "Together these used 15 vCPU-minutes."]}}